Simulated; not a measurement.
{"formula": "Hf2RuGa3", "space_group": "P6_3/mmc", "property": "magnetic moments under pressure", "method": {"name": "r²SCAN, from cells of slightly less and more volume with the shape and atoms relaxed, at 0 K", "program": "dft", "known_error": "In our tests of r²SCAN on three strongly magnetic metals, the net moment's fall with pressure was within 12% of the measured one in two of them, but three times too small in YFe₂, and in 29 crystals whose d ln m/d ln V was 1 or more, another meta-GGA found no magnetic order in half, and typically differed by a factor of two in the rest."}, "notes": ["The values leave out spin–orbit coupling."], "caution": "The crystal's structure or ground state is in some doubt; see the notes after the results.", "structure": {"cell": {"a": 5.194, "c": 8.38}, "sites": [["Hf", "4f", "1/3", "2/3", 0.0566], ["Ru", "2a", 0, 0, 0], ["Ga", "6h", 0.8312, 0.6624, 0.25]], "relaxed_in": "r²SCAN", "starting_structure": "a guess, made by putting other elements into another crystal's structure, and relaxing or resizing it with learned potentials"}, "values": {"log_moment_slope_with_log_volume": 1.0, "hydrostatic_bulk_modulus_GPa": 159}, "ground_state": {"method": "r²SCAN", "program": "dft", "energy_above_hull_meV_per_atom": 25, "magnetic_order": "ferromagnetic", "kind_of_order_is_decided_in_this_method": false}, "notes_on_the_results": {"notes": ["With 2% less and more volume (steps of 0.02 in ln V), and the shape and atoms relaxed, in the same magnetic order, the pressure changes by +3.33 and −3.05 GPa, which is a bulk modulus of 159 GPa. Each 1% of volume changes a by 0.37% and c by 0.27%.", "The integral of the spin density's size, which is 0.12 μB per atom, changes by −2.05% when squeezed and by +1.97% when stretched, so d ln m/d ln V is 1.00. The net moment changes by −0.006 and +0.005 μB per formula unit.", "The remaining notes are on the crystal's structure and ground state.", "The magnetic order is undecided, since the lowest states are too close to rank with confidence. DFT often gives a metal weak moments that the real one lacks, so this one's may not be real."]}, "run_times": {"this_property": ["r²SCAN relaxation in a fixed cell, 5 runs (12 atoms, 600 k-points, spin-polarised): from 11 s (1 step) to 23 s (4 steps) on 16 vCPUs (AMD EPYC), summing to 89 s."]}}